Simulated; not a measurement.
{"material": "amorphous Hf₅₉Ti₂₃Zr₁₀Al₈ oxide", "family": "amorphous high-κ oxides", "design": {"base": "Hf", "second": "Al", "second_percent": 8, "third": "Zr", "third_percent": 10, "fourth": "Ti", "fourth_percent": 23, "nitrogen": 0}, "nominal_atomic_percent": {"Al": 2.7, "Hf": 19.93, "O": 66.22, "Ti": 7.77, "Zr": 3.38}, "method": "One cell of this glass, which learned potentials quenched from the melt and DFT then relaxed. One cell's values scatter about the glass's. Springs kept the hot anions from pairing. So fast a quench leaves more disorder than a real glass has, and the composition may really crystallise or unmix. VASP then calculated the cells in r²SCAN+rVV10 at one k-point, without spin. A cell counts as relaxed if no force is over 0.15 eV/Å. A learned potential proposes how the ions follow a strain or a field, and directions in which it slides are pinned. That can leave one cell's modulus a fifth too high. The moduli are Voigt's averages, an upper bound. Neighbours are counted within 1.32 times the cation's usual distance to its three nearest anions, and their means are over the cations. The mean bond length averages each kind of bond's median. The formation energy is from the elements' crystals and molecules, whose runs had their own cutoff and k-meshes, with no correction. The electrons' responses are plain r²SCAN's. The spectrum is of independent electrons on a finer mesh, with the empty bands raised by HSE06's shift. Tauc's line is fitted where α is 30,000 to 200,000 per cm, and no gap is given where it ends well below the cells' lowest transitions. The index is at 633 nm, from ε∞ in a finite field, with that spectrum's dispersion.", "check_against_measurements": {"summary": "Against measurements on dense films and bulk glasses of oxides and oxynitrides, this method's mean error, and its root-mean-square error in a change, were: density 1% low and 5% (45 cases); Young's modulus 18% low and 21% (29 cases); index 1% high and 3% (34 cases); dielectric constant κ 3% low and 37% (76 cases); Tauc gap 13% low and 23% (31 cases, and 1 with no value). Over amorphous materials of all sorts, they were 1% high and 2% for 50 bond lengths, and 1% high and 13% for 53 coordination numbers. No formation energy or thermal conductivity was compared.", "properties": {"density": {"bar": "met", "least_change_taken_as_resolved": "12%"}, "Young's modulus": {"bar": "missed, with an error in a change of 21% (23% among films), against a bar of 11% and 64% for predicting no change", "least_change_taken_as_resolved": "26%"}, "refractive index": {"bar": "missed, with an error in a change of 4.1% among films, against a bar of 3.5% and 19% for predicting no change", "least_change_taken_as_resolved": "7%"}, "dielectric constant κ": {"bar": "missed, with an error in a change of 37% (45% among films), against a bar of 15% and 90% for predicting no change", "least_change_taken_as_resolved": "57%"}, "Tauc gap": {"bar": "missed, with an error in a change of 23%, against a bar of 9% and 39% for predicting no change", "least_change_taken_as_resolved": "26%"}, "mean bond length": {"bar": "missed, with an error in a change of 2.7% among films, against a bar of 2% and 22% for predicting no change", "least_change_taken_as_resolved": "4%"}, "mean coordination number": {"bar": "missed, with an error in a change of 13% (15% among films), against a bar of 10% and 69% for predicting no change", "least_change_taken_as_resolved": "17%"}}}, "atoms_in_the_cell": {"Al": 2, "Hf": 20, "O": 67, "Ti": 8, "Zr": 4}, "density_g_per_cm3": 7.272, "youngs_modulus_gpa": 133.681, "mean_coordination": 6.147, "mean_bond_length_angstrom": 2.054, "formation_energy_ev_per_atom": -3.588, "static_dielectric_constant": 19.069, "refractive_index": 2.117, "tauc_gap_ev": 4.557, "bulk_modulus_gpa": 118.811, "shear_modulus_gpa": 50.927, "electronic_dielectric_constant": 4.327, "hse06_gap_between_levels_at_gamma_ev": 4.523, "failures": [], "structure_from_the_learned_potential": {"cubic_cell_side_angstrom": 10.806, "positions_angstrom": {"Al": [[5.407, 3.019, 9.885], [2.919, 4.629, 9.111]], "Hf": [[2.966, 2.644, 6.818], [3.48, 0.195, 3.616], [5.551, 8.518, 1.525], [5.808, 5.078, 7.013], [9.951, 5.885, 3.194], [7.461, 0.238, 0.005], [8.969, 7.784, 0.684], [10.717, 3.584, 10.776], [2.701, 2.047, 0.433], [0.981, 2.473, 3.851], [10.743, 4.022, 7.18], [8.429, 3.151, 5.184], [6.729, 0.407, 3.362], [6.696, 6.036, 3.585], [1.695, 6.246, 0.471], [7.43, 8.193, 8.553], [9.029, 0.662, 7.921], [4.972, 8.374, 5.336], [1.307, 8.51, 4.916], [5.041, 3.061, 4.445]], "O": [[9.745, 4.767, 5.545], [3.681, 0.47, 10.558], [0.827, 4.35, 3.476], [4.522, 8.438, 10.563], [5.27, 10.211, 4.428], [0.78, 6.668, 4.231], [10.697, 2.442, 1.675], [1.892, 6.424, 9.188], [2.459, 9.008, 9.147], [6.354, 10.333, 1.578], [6.917, 1.917, 4.689], [10.792, 5.406, 1.189], [1.386, 10.532, 0.602], [10.335, 7.845, 2.347], [7.295, 8.779, 10.754], [10.617, 10.401, 8.679], [1.857, 4.162, 10.649], [4.903, 3.159, 6.505], [4.288, 3.149, 0.742], [8.242, 6.541, 2.08], [6.264, 1.522, 10.13], [2.003, 8.133, 1.192], [9.151, 1.285, 10.031], [3.867, 9.646, 1.992], [10.769, 7.676, 10.455], [9.753, 2.141, 3.98], [6.513, 3.824, 8.512], [4.956, 1.528, 3.079], [5.756, 6.494, 1.531], [7.024, 8.592, 6.401], [3.936, 5.519, 7.793], [3.273, 4.195, 4.954], [3.149, 7.441, 4.716], [2.979, 5.628, 1.993], [8.451, 6.683, 4.598], [9.724, 9.891, 0.766], [5.581, 6.452, 5.463], [1.256, 9.882, 3.38], [3.106, 1.735, 4.892], [8.094, 9.799, 3.741], [5.301, 4.539, 3.05], [2.304, 1.629, 2.407], [8.293, 6.674, 9.905], [6.751, 4.359, 5.203], [9.864, 4.177, 9.049], [0.944, 2.707, 5.899], [6.214, 4.402, 0.039], [2.833, 0.799, 7.574], [7.877, 1.412, 1.846], [1.349, 8.762, 6.927], [9.279, 8.014, 7.815], [1.78, 3.944, 7.896], [5.902, 7.934, 3.489], [4.339, 8.728, 7.331], [5.92, 6.884, 8.511], [8.915, 10.764, 6.144], [7.916, 5.74, 7.357], [7.62, 10.295, 8.738], [3.809, 3.043, 9.054], [8.734, 3.773, 0.546], [2.962, 9.86, 5.381], [0.918, 1.885, 10.086], [9.136, 2.556, 7.045], [3.807, 5.751, 10.428], [10.11, 8.362, 5.406], [8.496, 4.261, 3.259], [0.053, 6.134, 7.26]], "Ti": [[0.605, 9.204, 1.778], [10.716, 0.292, 10.339], [4.8, 4.982, 1.144], [9.198, 6.53, 6.356], [8.492, 9.206, 5.351], [2.835, 9.864, 7.33], [3.095, 9.659, 0.155], [8.962, 2.791, 2.158]], "Zr": [[3.96, 7.3, 8.894], [7.885, 4.752, 9.672], [2.527, 5.631, 3.918], [0.429, 7.79, 8.498]]}}, "structure_relaxed_by_dft": {"cubic_cell_side_angstrom": 10.752, "positions_angstrom": {"Al": [[5.372, 3.001, 9.851], [2.875, 4.612, 9.089]], "Hf": [[2.954, 2.651, 6.812], [3.482, 0.193, 3.589], [5.543, 8.463, 1.523], [5.758, 5.036, 6.969], [9.925, 5.842, 3.215], [7.434, 0.221, 0.008], [8.937, 7.725, 0.695], [10.652, 3.572, 10.7], [2.677, 2.023, 0.412], [0.976, 2.433, 3.829], [10.684, 4.006, 7.125], [8.376, 3.14, 5.151], [6.722, 0.413, 3.33], [6.645, 5.991, 3.571], [1.655, 6.244, 0.475], [7.381, 8.14, 8.514], [8.962, 0.651, 7.858], [4.965, 8.354, 5.318], [1.324, 8.484, 4.871], [4.998, 3.011, 4.438]], "O": [[9.718, 4.756, 5.463], [3.685, 0.459, 10.501], [0.847, 4.308, 3.441], [4.504, 8.373, 10.51], [5.273, 10.176, 4.406], [0.809, 6.619, 4.231], [10.652, 2.405, 1.636], [1.877, 6.384, 9.137], [2.433, 8.953, 9.107], [6.292, 10.302, 1.557], [6.879, 1.895, 4.684], [10.703, 5.387, 1.198], [1.388, 10.531, 0.595], [10.322, 7.816, 2.355], [7.254, 8.722, 10.728], [10.56, 10.336, 8.606], [1.838, 4.159, 10.626], [4.904, 3.106, 6.496], [4.257, 3.131, 0.761], [8.212, 6.52, 2.103], [6.25, 1.521, 10.086], [1.964, 8.146, 1.165], [9.117, 1.303, 9.944], [3.854, 9.575, 1.992], [10.715, 7.609, 10.398], [9.699, 2.133, 3.952], [6.455, 3.785, 8.471], [4.952, 1.522, 3.032], [5.741, 6.439, 1.549], [6.987, 8.528, 6.367], [3.888, 5.46, 7.749], [3.237, 4.158, 5.019], [3.152, 7.419, 4.676], [2.943, 5.652, 1.979], [8.395, 6.672, 4.6], [9.668, 9.851, 0.741], [5.531, 6.417, 5.437], [1.252, 9.903, 3.376], [3.149, 1.718, 4.891], [8.09, 9.728, 3.651], [5.171, 4.536, 3.076], [2.311, 1.625, 2.401], [8.258, 6.651, 9.845], [6.7, 4.338, 5.154], [9.805, 4.182, 8.99], [0.948, 2.672, 5.868], [6.173, 4.388, 0.051], [2.78, 0.795, 7.55], [7.871, 1.382, 1.819], [1.364, 8.706, 6.874], [9.224, 7.974, 7.763], [1.739, 3.922, 7.889], [5.905, 7.909, 3.485], [4.354, 8.701, 7.319], [5.896, 6.798, 8.465], [8.83, 10.704, 6.078], [7.883, 5.667, 7.327], [7.573, 10.229, 8.699], [3.761, 3.018, 9.039], [8.676, 3.757, 0.542], [2.978, 9.811, 5.356], [0.923, 1.895, 9.979], [9.09, 2.55, 7.002], [3.785, 5.721, 10.379], [10.08, 8.349, 5.349], [8.433, 4.245, 3.24], [0.058, 6.109, 7.207]], "Ti": [[0.572, 9.224, 1.782], [10.674, 0.314, 10.257], [4.743, 4.95, 1.155], [9.139, 6.502, 6.334], [8.444, 9.133, 5.274], [2.832, 9.816, 7.301], [3.084, 9.597, 0.156], [8.924, 2.781, 2.134]], "Zr": [[3.937, 7.247, 8.846], [7.825, 4.733, 9.605], [2.557, 5.59, 3.921], [0.436, 7.762, 8.445]]}}, "run_times": ["melt and quench on the learned potential PET-MAD-S 1.6 (with VASP's single points, to correct its pressure), 6 runs (98 to 103 atoms): 6,968 to 8,003 s each on 4 vCPUs (AMD EPYC).", "r²SCAN+rVV10 relaxation in VASP, 6 runs (98 to 103 atoms): 439 to 1,124 s each on 16 vCPUs (AMD EPYC, Intel Xeon).", "r²SCAN response to a field in VASP, 4 runs (98 to 101 atoms): 966 to 1,904 s each on 16 vCPUs (AMD EPYC, Intel Xeon).", "r²SCAN+rVV10 force constants in VASP, 4 runs (98 to 101 atoms): 666 to 792 s each on 16 vCPUs (AMD EPYC, Intel Xeon).", "r²SCAN+rVV10 elastic constants in VASP, 6 runs (98 to 103 atoms): 1,108 to 2,405 s each on 16 vCPUs (AMD EPYC, Intel Xeon).", "HSE06 levels in VASP, 4 runs (98 to 101 atoms): 200 to 380 s each on 16 vCPUs (AMD EPYC, Intel Xeon).", "r²SCAN optical spectrum in VASP, 4 runs (98 to 101 atoms): 517 to 1,317 s each on 16 vCPUs (AMD EPYC, Intel Xeon)."]}